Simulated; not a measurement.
{"formula": "InAl3P4", "space_group": "P-43m", "property": "a dopant's or impurity's charge states, levels and formation energy", "of": {"defect": "interstitial Pt"}, "series": ["Guests between the atoms in InAl3P4 (P-43m)", "Pt between the atoms in different crystals"], "results": {"r²SCAN": {"method": {"name": "r²SCAN supercell at one k-point, searched from several starting structures in PBEsol, corrected for its size, and set against HSE06's band edges, with the energies of the states that are stable or nearly so from a larger supercell of 96 atoms", "program": "VASP 6.6.1 for the supercells and the alignment of the band edges, and our DFT code for the host's permittivities, gap in HSE06 and competing phases, with our own scripts for the search, the relaxations and the size correction", "known_error": "As it's run here, against 10 measured levels of interstitials (all in Si or Ge), this method was 0.08 eV off on average, or 7% of the gap (18% at worst), where guessing mid-gap is 27% off. Any that it didn't find in the gap (2) count as at its edge. That passed our mark. As it's run here, against 33 measured levels of 4d and 5d metals on a site (21 in Si or Ge), this method was 0.18 eV off on average, or 14% of the gap (35% at worst), and mostly too high, where guessing mid-gap is 26% off. Any that it didn't find in the gap (5) count as at its edge. That passed our mark. The tests of the method as it's run here weren't blind: the calculation, and our rules for which values count, were refined after results on those cases had been seen, though nothing was fitted to them. Formation energies were checked only for 8 interstitial 3d metals in Si, and were 0.43 eV (16%) from measured ones on average, and mostly too low.", "formation_energies": "They are VASP's, all raised by 0.01 eV, which is our DFT code's difference from it on single points at a charge of 0, each with its own elements. That is because VASP's PAW files here are lighter."}, "values": {"host_band_gap_in_HSE06_eV": 2.4, "stable_charges": [2, 1, 0], "transition_levels": [{"charges": "+2/+1", "above_valence_band_eV": 0.15, "below_conduction_band_eV": 2.25}, {"charges": "+1/0", "above_valence_band_eV": 0.69, "below_conduction_band_eV": 1.71}], "formation_energy_with_fermi_level_at_valence_band_top_eV": {"+3": 2.64, "+2": 1.86, "+1": 2.02, "0": 2.71, "-1": 5.28, "-2": 7.85}, "formation_energy_with_fermi_level_in_mid_gap_eV": 2.71, "growth_for_these_energies": {"favours_the_defect": "most", "chemical_potentials_from_elements_at_0_K_eV": {"Pt": -1.34}, "in_equilibrium_with": ["the phases into which the crystal would decompose, in its place", "solid InP from the Materials Project", "solid PtIn₂ from the Materials Project", "solid PtP₂ from the Materials Project"]}, "unpaired_electrons": {"+2": 0, "+1": 1, "0": 0}}, "bader_charges": {"method": "Bader's partition of r²SCAN's density in our DFT code, on VASP's structures and spins, in units of e. They are usually much smaller than formal charges.", "by_the_cell's_charge": {"+2": {"guest": -1.07, "nearest_neighbours": [{"element": "Al", "count": 2, "mean_charge": 2.19, "in_the_perfect_crystal": 2.2}, {"element": "P", "count": 3, "mean_charge": -1.26, "in_the_perfect_crystal": -1.89}]}, "+1": {"guest": -1.14, "nearest_neighbours": [{"element": "Al", "count": 2, "mean_charge": 2.19, "in_the_perfect_crystal": 2.2}, {"element": "P", "count": 3, "mean_charge": -1.4, "in_the_perfect_crystal": -1.89}]}, "0": {"guest": -1.17, "nearest_neighbours": [{"element": "Al", "count": 3, "mean_charge": 2.21, "in_the_perfect_crystal": 2.2}, {"element": "P", "count": 3, "mean_charge": -1.55, "in_the_perfect_crystal": -1.89}]}}}, "second_code": {"method": "Our DFT code repeated the stable states in r²SCAN as single points on VASP's structures and spins, with its own PAW files and its own energies of the elements. It then searched each for a lower electronic state, with the spin free and the atoms held. The structures, the band edges, any change in a larger supercell and any hydrogen-like estimate are taken from the first calculation, so those aren't checked.", "levels_above_valence_band": {"(+2/+1)": {"VASP_eV": 0.15, "dft_eV": 0.16, "difference_as_percent_of_the_gap": 0.3}, "(+1/0)": {"VASP_eV": 0.69, "dft_eV": 0.69, "difference_as_percent_of_the_gap": -0.2}}, "formation_energy_from_the_elements_in_mid_gap": {"VASP_eV": 1.36, "dft_eV": 1.37, "difference_as_percent": 0.7}, "search_by_charge": {"+2": "It found no state more than 0.05 eV lower.", "+1": "It found no state more than 0.05 eV lower.", "0": "It found no state more than 0.05 eV lower."}}, "g0w0": {"method": "Our DFT code ran G₀W₀ from r²SCAN, without spin–orbit coupling, on the host's own cell, with a k-mesh of 3×3×3, and on the defect's closed shells, with the supercell's 48 sites and one k-point. A closed shell's quasiparticle gives the level with the atoms held, and our own code corrects that for the cell's size, taking its charge as a point. VASP's energy of the relaxation that follows is added where an electron leaves, and subtracted where one arrives. A level that takes several electrons at once is the mean of its steps. These levels weren't converged in the cell's size or checked against measurements, and a d or f level can depend strongly on the functional from which G₀W₀ starts.", "host's_gap_eV": 2.68, "levels": {"(+2/+1)": {"r²SCAN's_level_as_percent_of_HSE06's_gap": 6, "G₀W₀'s_level_above_its_valence_band_eV": 0.24, "as_percent_of_its_gap": 9, "steps": [{"from_charge": 2, "to_charge": 1, "G₀W₀'s_level_with_the_atoms_held_eV": 0.47, "r²SCAN's_relaxation_energy_eV": 0.22, "change_in_a_larger_supercell_eV": -0.01}]}, "(+1/0)": {"r²SCAN's_level_as_percent_of_HSE06's_gap": 29, "G₀W₀'s_level_above_its_valence_band_eV": 0.73, "as_percent_of_its_gap": 27, "steps": [{"from_charge": 0, "to_charge": 1, "G₀W₀'s_level_with_the_atoms_held_eV": 0.4, "r²SCAN's_relaxation_energy_eV": 0.26, "change_in_a_larger_supercell_eV": 0.07}]}}}}, "HSE06": {"method": {"name": "HSE06 supercell at one k-point, with the atoms relaxed from where r²SCAN left them after a search in PBEsol, and corrected for its size, with r²SCAN's changes of energy in a larger supercell of 96 atoms", "program": "Our DFT code, after the semilocal runs in VASP 6.6.1, with our own scripts for the search, the relaxations and the size correction", "known_error": "As it's run here, against 9 measured levels of interstitials (all in Si or Ge), this method was 0.13 eV off on average, or 12% of the gap (28% at worst), where guessing mid-gap is 26% off. Any that it didn't find in the gap (2) count as at its edge. That missed our pass mark, since it lacked over a fifth of the levels. It gave no value for 1 more. As it's run here, against 33 measured levels of 4d and 5d metals on a site (21 in Si or Ge), this method was 0.12 eV off on average, or 10% of the gap (32% at worst), and mostly too high, where guessing mid-gap is 26% off. Any that it didn't find in the gap (6) count as at its edge. That passed our mark. The tests of the method as it's run here weren't blind: the calculation, and our rules for which values count, were refined after results on those cases had been seen, though nothing was fitted to them."}, "values": {"host_band_gap_eV": 2.4, "stable_charges": [2, 1, 0], "transition_levels": [{"charges": "+2/+1", "above_valence_band_eV": 0.08, "below_conduction_band_eV": 2.32}, {"charges": "+1/0", "above_valence_band_eV": 0.63, "below_conduction_band_eV": 1.77}]}}, "DD-RSH-CAM": {"method": {"name": "DD-RSH-CAM supercell at one k-point, with the atoms relaxed from where r²SCAN left them after a search in PBEsol, and corrected for its size, with r²SCAN's changes of energy in a larger supercell of 96 atoms", "program": "Our DFT code, after the semilocal runs in VASP 6.6.1, with our own scripts for the search, the relaxations and the size correction", "known_error": "As it's run here, against 9 measured levels of interstitials (all in Si or Ge), this method was 0.23 eV off on average, or 20% of the gap (54% at worst), and mostly too high, where guessing mid-gap is 26% off. Any that it didn't find in the gap (2) count as at its edge. That missed our pass mark, since it lacked over a fifth of the levels. It gave no value for 1 more. As it's run here, against 31 measured levels of 4d and 5d metals on a site (21 in Si or Ge), this method was 0.17 eV off on average, or 13% of the gap (32% at worst), and mostly too high, where guessing mid-gap is 25% off. Any that it didn't find in the gap (6) count as at its edge. That passed our mark. It gave no value for 2 more. The tests of the method as it's run here weren't blind: the calculation, and our rules for which values count, were refined after results on those cases had been seen, though nothing was fitted to them."}, "values": {"host_band_gap_eV": 2.55, "stable_charges": [2, 1, 0], "transition_levels": [{"charges": "+2/+1", "above_valence_band_eV": 0.14, "below_conduction_band_eV": 2.41}, {"charges": "+1/0", "above_valence_band_eV": 0.7, "below_conduction_band_eV": 1.84}]}}}, "agreement": "The functionals r²SCAN, HSE06 and DD-RSH-CAM agree that this defect can turn positive (a donor level), and that it is stable at a charge of +2, +1 and 0. A level counts here however deep it is, and needn't dope the crystal. Of the levels that can be compared, (+2/+1) differs most: r²SCAN, HSE06 and DD-RSH-CAM put it 6%, 3% and 5% of the way up their gaps, and differ by 3% of the gap. These results aren't independent: the hybrids start from r²SCAN's structures and spins, or from each other's, and try no other charge, and r²SCAN takes HSE06's band edges.", "formation_energy_from_the_elements_in_mid_gap": {"about": "The guest comes from its element at 0 K, and any atom that it replaces returns to its own, so no compound limits their chemical potentials. The Fermi level is in the middle of HSE06's gap, and each method has its own lowest charge there. The elements have r²SCAN's structures and magnetic orders in each method, but for weak moments and moves worth under 0.05 eV, and any change that r²SCAN found in a larger supercell is added in each. Unless it's noted otherwise, the r²SCAN and rev-vdW-DF2 values are VASP's, shifted by our DFT code's difference from it on single points in r²SCAN. The HSE06 value comes from the same code and supercells as its levels, with no dispersion forces. The rev-vdW-DF2 value comes from single points in VASP on r²SCAN's structures and spins, at each charge within 0.5 eV of the lowest in r²SCAN. HSE06's and rev-vdW-DF2's formation energies haven't been checked against measurements. HSE06's value rests on elemental Pt, and a hybrid is poorly suited to a metal with partly filled d bands.", "r²SCAN": {"program": "VASP, shifted towards our DFT code", "charge": 0, "energy_eV": 1.37}, "HSE06": {"program": "our DFT code", "charge": 0, "energy_eV": 1.1, "by_charge_with_fermi_level_at_valence_band_top_eV": {"+2": 0.39, "+1": 0.47, "0": 1.1}}, "rev-vdW-DF2": {"program": "VASP, shifted towards our DFT code", "charge": 0, "energy_eV": 1.51}, "agreement": {"on_the_sign": "they agree", "spread_eV": 0.41, "spread_as_percent_of_the_mean_size": 31}}, "explaining_quantities": {"about": "These are for the first supercell, and the charges that came out stable, except those whose energy is only an estimate. Each functional relaxes from the last one's structure, and stops once it's predicted to gain under 8 meV more (16 in r²SCAN, after its first step), so distances may be a few hundredths of an Å off its own minimum, or still the last one's. One k-point can split bonds that should be equal, by as much as 6% for a soft centre in a narrow gap, and so a splitting of that size doesn't show a real distortion. A guest's move off its site may be false too. Orbitals are Kohn–Sham ones at the supercell's one k-point, which misses the band edges, and count from that functional's own valence-band top with no correction for the cell's charge, so they aren't transition levels. The nearest atoms needn't all be bonded.", "host_band_edges_on_r²SCAN's_structure_with_the_mean_potentials_aligned": {"r²SCAN": {"valence_band_top_eV": 0.0, "conduction_band_bottom_eV": 2.06}, "HSE06": {"valence_band_top_eV": -0.28, "conduction_band_bottom_eV": 2.12}}, "host_static_permittivity_in_r²SCAN_principal_values": [10.2, 10.2, 10.2], "r²SCAN": {"moments_and_shares": "within VASP's atomic spheres", "by_charge": {"+2": {"nearest_atoms_Å": {"P": [2.15, 2.46, 2.48], "Al": [2.45, 2.47]}, "largest_move_of_a_host_atom_Å": 0.54, "the_cell's_moment_μB": 0, "highest_filled_orbital": {"eV": -0.39, "percent_on_the_guest": 14}, "lowest_empty_orbital": {"eV": 0.47, "percent_on_the_guest": 33}}, "+1": {"nearest_atoms_Å": {"P": [2.22, 2.45, 2.46], "Al": [2.42, 2.45]}, "largest_move_of_a_host_atom_Å": 0.38, "the_cell's_moment_μB": 1, "moment_on_the_guest_μB": 0.21, "highest_filled_orbital": {"eV": 0.14, "percent_on_the_guest": 33}, "lowest_empty_orbital": {"eV": 0.89, "percent_on_the_guest": 37}}, "0": {"nearest_atoms_Å": {"P": [2.31, 2.35, 2.59], "Al": [2.33, 2.6, 2.64]}, "largest_move_of_a_host_atom_Å": 0.48, "the_cell's_moment_μB": 0, "highest_filled_orbital": {"eV": 0.37, "percent_on_the_guest": 39}, "lowest_empty_orbital": {"eV": 2.31, "percent_on_the_guest": 7}}}}, "HSE06": {"moments_and_shares": "Hirshfeld's and Voronoi's, in our DFT code", "by_charge": {"+2": {"nearest_atoms_Å": {"P": [2.15, 2.46, 2.47], "Al": [2.46, 2.47]}, "largest_move_of_a_host_atom_Å": 0.52, "the_cell's_moment_μB": 0, "highest_filled_orbital": {"eV": -0.42, "percent_on_the_guest": 7}, "lowest_empty_orbital": {"eV": 0.94, "percent_on_the_guest": 18}}, "+1": {"nearest_atoms_Å": {"P": [2.22, 2.45, 2.47], "Al": [2.43, 2.45]}, "largest_move_of_a_host_atom_Å": 0.38, "the_cell's_moment_μB": 1, "moment_on_the_guest_μB": 0.22, "highest_filled_orbital": {"eV": 0.14, "percent_on_the_guest": 16}, "lowest_empty_orbital": {"eV": 1.35, "percent_on_the_guest": 19}}, "0": {"nearest_atoms_Å": {"P": [2.31, 2.35, 2.59], "Al": [2.33, 2.61, 2.64]}, "largest_move_of_a_host_atom_Å": 0.47, "the_cell's_moment_μB": 0, "highest_filled_orbital": {"eV": 0.32, "percent_on_the_guest": 19}, "lowest_empty_orbital": {"eV": 2.68, "percent_on_the_guest": 2}}}}, "DD-RSH-CAM": {"moments_and_shares": "Hirshfeld's and Voronoi's, in our DFT code", "by_charge": {"+2": {"nearest_atoms_Å": {"P": [2.15, 2.46, 2.47], "Al": [2.46, 2.47]}, "largest_move_of_a_host_atom_Å": 0.52, "the_cell's_moment_μB": 0, "highest_filled_orbital": {"eV": -0.42, "percent_on_the_guest": 6}, "lowest_empty_orbital": {"eV": 1.12, "percent_on_the_guest": 17}}, "+1": {"nearest_atoms_Å": {"P": [2.22, 2.45, 2.47], "Al": [2.42, 2.45]}, "largest_move_of_a_host_atom_Å": 0.38, "the_cell's_moment_μB": 1, "moment_on_the_guest_μB": 0.23, "highest_filled_orbital": {"eV": 0.08, "percent_on_the_guest": 14}, "lowest_empty_orbital": {"eV": 1.54, "percent_on_the_guest": 18}}, "0": {"nearest_atoms_Å": {"P": [2.3, 2.35, 2.59], "Al": [2.32, 2.61, 2.64]}, "largest_move_of_a_host_atom_Å": 0.47, "the_cell's_moment_μB": 0, "highest_filled_orbital": {"eV": 0.27, "percent_on_the_guest": 17}, "lowest_empty_orbital": {"eV": 2.84, "percent_on_the_guest": 1}}}}}, "structure": {"host": {"relaxed_in": "r²SCAN", "relaxed_by": "our DFT code", "cell": {"a": 5.579}, "sites": [["In", "1a", 0, 0, 0], ["Al", "3c", 0, 0.5, 0.5], ["P", "4e", 0.261, 0.261, 0.261]], "starting_structure": "an ordered model of a disordered alloy, made by putting other elements into a structure from the Materials Project or the Crystallography Open Database and relaxing it with the learned potential PET-OMat"}, "defect_in_r²SCAN": {"supercell_vectors_Å": [[-5.579, -5.579, 5.579], [-5.579, 5.579, 5.579], [-5.579, 0.0, -11.159]], "the_16_nearest_atoms_from_the_guest_by_charge_Å": {"+2": [["P", -1.95, -0.62, -0.67], ["Al", 0.11, -2.31, 0.79], ["P", 1.29, -0.52, 2.03], ["Al", 0.07, 0.82, -2.33], ["P", 1.29, 2.04, -0.55], ["Al", 2.88, 0.74, 0.72], ["P", -1.47, 2.05, 2.04], ["Al", -3.1, 0.82, 0.8], ["Al", -0.12, 0.74, 3.51], ["Al", -0.12, 3.52, 0.73], ["P", 1.28, -0.66, -3.63], ["P", 1.31, -3.64, -0.68], ["In", 2.68, -2.05, -2.07], ["P", 4.18, -0.64, -0.64], ["P", -1.41, -3.6, 2.02], ["P", -1.44, 2.05, -3.6]], "+1": [["P", -1.97, -0.69, -0.77], ["Al", -0.12, -2.32, 0.7], ["Al", -0.16, 0.73, -2.33], ["P", 1.16, -0.64, 2.06], ["P", 1.14, 2.07, -0.67], ["Al", 2.63, 0.67, 0.64], ["P", -1.61, 1.98, 1.96], ["Al", -3.18, 0.72, 0.67], ["Al", -0.26, 0.68, 3.45], ["Al", -0.27, 3.47, 0.65], ["P", 1.1, -0.71, -3.67], ["P", 1.13, -3.67, -0.74], ["In", 2.52, -2.12, -2.14], ["P", 4.01, -0.69, -0.7], ["P", -1.58, -3.64, 1.96], ["P", -1.61, 2.0, -3.65]], "0": [["P", -2.0, 0.24, 1.13], ["Al", -0.21, 2.23, -0.66], ["P", 1.1, 0.47, -2.03], ["P", 0.97, -2.24, 0.86], ["Al", -0.37, -0.9, 2.42], ["Al", 2.46, -0.83, -0.48], ["P", -1.7, -2.16, -1.82], ["Al", -3.24, -0.89, -0.49], ["Al", -0.38, -0.84, -3.33], ["Al", -0.37, -3.65, -0.51], ["P", 1.01, 3.54, 0.86], ["In", 2.37, 1.93, 2.25], ["P", 0.98, 0.5, 3.78], ["P", 3.89, 0.47, 0.88], ["P", -1.74, 3.48, -1.87], ["In", -3.17, 2.06, 2.32]]}}}, "notes": {"on all the methods": ["Charges from +4 to −2 were calculated, in a supercell of 48 atoms whose images lie 9.7 Å apart. There, at one mean-value k-point, away from Γ, VASP relaxed 176 defect structures with PBEsol, and then, with r²SCAN, the best at each charge that the defect held. A relaxation stops, often at its first step in the second functional, once it is predicted to gain under 4 meV more in the first or 8 meV in the second (16 after its first step), and that gain is counted. One that runs out of steps may have up to 50 meV left. The size correction (after Kumagai and Oba) uses a static permittivity of 10.2. Of the structures in PBEsol, 120 began from random places, at charges of +2, +1, 0, −1 and −2, and two of these came to no usable end. An earlier best structure at each such charge was also relaxed further in PBEsol, towards a tolerance of 0.2 meV. Where PBEsol left other forms near the best there, the lowest few were relaxed in r²SCAN too. Last, ten in PBEsol began from the best structure of a nearby charge, which led to a lower state at a charge of 0 and −2. That stage, with its finds carried to nearby charges, lowered the first supercell's own state by 0.14 eV at 0, 0.18 eV at −1 and 0.26 eV at −2.", "Only its likeliest places and some random ones were calculated, so a lower one may have been missed.", "A guest that takes a host atom's site, and leaves that atom between the others, can count as this defect too, but the search often misses such forms. The values aren't compared with those of the two as separate defects, which may cost less.", "Only the nearest neighbours are listed, so longer bonds may be left out.", "Every value leaves out spin–orbit coupling, which in r²SCAN narrows the host's gap by 0.04 eV (2%). It is strong in the 5d shell of Pt, so any level or spin that involves that shell is less sure.", "The host was relaxed with its symmetry kept. On a coarser k-mesh that both codes took, VASP's gap with the supercell's PAW files differs from our DFT code's in HSE06 by +0.001 eV (+0.1%), and in DD-RSH-CAM by +0.004 eV (+0.1%).", "DD-RSH-CAM's share of exact exchange comes from the electronic permittivity in r²SCAN, and wasn't made self-consistent. Fitted to the screening in the random-phase approximation on r²SCAN's bands, its inverse range is 1.23 Å⁻¹.", "The search can still miss a lower structure. In 91 settled defects of a random sample, twelve further random starting structures at each charge that they held lowered the least energy at some Fermi level by over 0.1 eV in 11, in r²SCAN's first supercell. The median of those falls was 0.4 eV (17% of the gap), and the largest 1.9 eV. Counting unstable charges too, 27 of 424 states fell by over 0.1 eV. This record's search had one more round than was tested there, and how often that still misses a structure wasn't measured.", "At a charge of 0, −1 and −2, the search's last stage replaced its earlier state, for a gain of under 0.5 eV. That earlier state could still be the lower in a larger supercell or a hybrid.", "To scale any error here, 0.1 eV is 4.2% of this crystal's gap in HSE06. The tests and other runs of ours that the methods' notes cite mostly used earlier builds of the programs."], "on r²SCAN": ["Aligned by the mean electrostatic potential, HSE06's valence-band top lies 0.28 eV below r²SCAN's, and its conduction-band bottom 0.06 eV above r²SCAN's, whose gap is 2.06 eV with the supercell's settings. Unless it is said below, a deep level stays put while those edges move, so its depth changes by that edge's shift.", "With r²SCAN, VASP also relaxed the states that are stable or nearly so in a larger supercell, of 96 atoms whose images lie 13.7 Å apart, and corrected them likewise. That changed their energies by +0.01 eV at +2, +0.01 eV at +1, +0.07 eV at 0 and +0.05 eV at −1. The results include those changes, while the structures and the relaxation that follows a capture are the first cell's. Any other charge takes the change of the nearest one that was repeated. Counting from the valence-band top, the first cell alone gave (+2/+1) at 0.16 eV; (+1/0) at 0.63 eV.", "No negative state was found to be stable in the gap (though the crossing (0/−1) lies only 0.17 eV inside the conduction band).", "At a charge of +2, it has 3 P at 2.15 to 2.48 Å and 2 Al at 2.46 Å. At a charge of +1, with one unpaired electron and 71% of the atoms' spin on one P and one Pt, it has 3 P at 2.22 to 2.46 Å and 2 Al at 2.43 Å. At a charge of 0, it has 3 P at 2.31 to 2.59 Å and 3 Al at 2.33 to 2.64 Å.", "At a charge of −2 it or the atoms near it can rearrange, but the best such structure that was found misses being stable by 0.34 eV where it comes nearest: it has 2 P at 2.31 Å and 2 Al at 2.38 to 2.75 Å, and one Al atom has moved 0.9 Å away from it.", "These energies put the crystal 12 meV per atom above its competing phases of other formulas, which is within the functional's error, so it is taken as level with them, which narrows the chemical potentials' range or fixes them. From its element at 0 K, whatever else that would form, it costs 1.34 eV less.", "At a charge of +1 the defect can capture an electron from the conduction-band bottom, which frees 1.71 eV. Its luminescence isn't settled, since in one parabola the forces would account for under half of the relaxation within the cell (as where a bond forms or breaks, or more rarely where one k-point sets the two states' unlike orientations apart in energy). The atoms then move, by 4.7 amu^½ Å in mass-weighted distance. Any error in HSE06's gap passes into these energies. The two charges' structures weren't found in matching places and orientations, and copies that are alike in the crystal can differ in energy in this supercell at its one k-point. So the final state was relaxed again from its copy nearest the initial structure, and ended 0.07 eV higher.", "Where Pt has a partly filled d or f shell, its levels are less sure, since r²SCAN misplaces such a shell. That near the valence-band top, and at so high a charge, (+2/+1) may not lie in the gap at all, given the error of the correction for the cell's size.", "With the Fermi level at the valence-band top, the formation energy is 3.33 eV at a charge of +4. By these runs that charge is never stable, and in a larger cell the defect may not keep it.", "At a charge of +3, where it isn't stable, the last carriers may be the band's own, which only so small a cell holds near the defect. The size correction reaches 2.1 eV in the first supercell, so the energy at a charge of +3 is less sure. The level (+2/+1) lies inside r²SCAN's own valence band, and would leave the gap if it moved with that edge to HSE06's. HSE06 often makes so wide a gap too narrow, by a few tenths of an eV or, in the widest, by over 2 eV, so levels may lie further from one edge or both than is given, and one just inside the true gap may be missed. The edges' error also passes into the formation energies of charged states, and of those with a shallow or localised carrier.", "The chemical potentials rest on energies at 0 K in r²SCAN, by our DFT code, of the elements, the host and any competing phases, each relaxed within its symmetry and searched for lower magnetic states in small cells. Those phases were picked from lists of known and predicted crystals by earlier calculations and learned potentials' estimates, so one may have been missed. Unmeasured cells that seem to be only the host with a little of the guest weren't counted."], "on HSE06": ["Our DFT code then relaxed the perfect cell and eight of the defect's structures in HSE06, on the same lattice. The perfect cell's atoms moved by up to 0.01 Å, which gained 0.00 eV, and the defect's structures were given the same moves beforehand. The valence-band top and the gap of 2.40 eV are HSE06's by our DFT code for the crystal's own cell, whose atoms were relaxed likewise, but on a k-mesh and with its symmetry kept. That hardly changed the gap.", "At each structure's end our DFT code searched for a lower electronic state, with the net spin free. The atoms were held in that search, so it can miss a state that is lower only once they have moved. For the states that count it found none more than 0.03 eV lower.", "With r²SCAN, VASP also relaxed the states that are stable or nearly so in a larger supercell, of 96 atoms whose images lie 13.7 Å apart, and corrected them likewise. That changed their energies by +0.01 eV at +2, +0.01 eV at +1, +0.07 eV at 0 and +0.05 eV at −1. HSE06 wasn't run in that cell, and its energies at those charges are given the same changes. Any other charge takes the change of the nearest one that was repeated.", "As the Fermi level rises through the gap, the defect's charge goes from +2 to +1, then 0. (+2/+1) lies 0.08 eV above the valence-band top and 2.32 eV below the conduction-band bottom. (+1/0) lies 0.63 eV above the valence-band top and 1.77 eV below the conduction-band bottom. No negative state was found to be stable in the gap (though the crossing (0/−1) lies only 0.18 eV inside the conduction band).", "Counting from the valence-band top, the study from r²SCAN's energies, in the same gap, has (+2/+1) at 0.15 eV; (+1/0) at 0.69 eV.", "At a charge of +2, it has 3 P at 2.15 to 2.47 Å and 2 Al at 2.47 Å. At a charge of +1, with one unpaired electron and 62% of the atoms' spin on one P and one Pt, it has 3 P at 2.22 to 2.47 Å and 2 Al at 2.44 Å. At a charge of 0, it has 3 P at 2.31 to 2.59 Å and 3 Al at 2.33 to 2.64 Å.", "At a charge of −2 it can rearrange, but the best such structure that was found misses being stable by 0.31 eV where it comes nearest: it has 2 P at 2.31 Å and 2 Al at 2.38 to 2.77 Å, and one Al atom has moved 0.9 Å away from it.", "The defect's own relaxation in HSE06 gained 0.02 eV at +4, 0.01 eV at +3, 0.01 eV at +2, 0.01 eV at +1, 0.01 eV at 0, 0.01 eV at −1 and 0.01 eV at −2.", "At a charge of +1 the defect can capture an electron from the conduction-band bottom, which frees 1.77 eV. Its luminescence isn't settled, since in one parabola the forces would account for under half of the relaxation within the cell (as where a bond forms or breaks, or more rarely where one k-point sets the two states' unlike orientations apart in energy). The atoms then move, by 4.8 amu^½ Å in mass-weighted distance. Any error in HSE06's gap passes into these energies. The two charges' structures weren't found in matching places and orientations, and copies that are alike in the crystal can differ in energy in this supercell at its one k-point. So the final state was relaxed again from its copy nearest the initial structure, and ended 0.06 eV higher.", "Where Pt has a partly filled d or f shell, its levels are less sure, since its starting structures and spins come from semilocal functionals, and a hybrid too can misplace such a shell. That near the valence-band top, and at so high a charge, (+2/+1) may not lie in the gap at all, given the error of the correction for the cell's size.", "HSE06 often makes so wide a gap too narrow, by a few tenths of an eV or, in the widest, by over 2 eV, so levels may lie further from one edge or both than is given, and one just inside the true gap may be missed.", "The search can miss holes that are trapped on separate anions, and the hybrid was given a further start for them only where its notes say so, on one choice of atoms. So a state with several holes may lie lower than any here, by some tenths of an eV or more, which would move or add levels on the valence band's side."], "on DD-RSH-CAM": ["Our DFT code then relaxed the perfect cell and eight of the defect's structures in DD-RSH-CAM, on the same lattice. The perfect cell's atoms hardly moved. The valence-band top and the gap of 2.55 eV are DD-RSH-CAM's by our DFT code for the crystal's own cell, whose atoms were relaxed likewise, but on a k-mesh and with its symmetry kept. That hardly changed the gap. DD-RSH-CAM's share of exact exchange falls from 100% at short range to 13% at long range, which is the inverse of the crystal's electronic permittivity, and is half way between at 0.4 Å.", "At each structure's end our DFT code searched for a lower electronic state, with the net spin free. The atoms were held in that search, so it can miss a state that is lower only once they have moved. For the states that count it found none more than 0.03 eV lower.", "With r²SCAN, VASP also relaxed the states that are stable or nearly so in a larger supercell, of 96 atoms whose images lie 13.7 Å apart, and corrected them likewise. That changed their energies by +0.01 eV at +2, +0.01 eV at +1, +0.07 eV at 0 and +0.05 eV at −1. DD-RSH-CAM wasn't run in that cell, and its energies at those charges are given the same changes. Any other charge takes the change of the nearest one that was repeated.", "As the Fermi level rises through the gap, the defect's charge goes from +2 to +1, then 0. (+2/+1) lies 0.14 eV above the valence-band top and 2.41 eV below the conduction-band bottom. (+1/0) lies 0.70 eV above the valence-band top and 1.84 eV below the conduction-band bottom. No negative state was found to be stable in the gap (though the crossing (0/−1) lies only 0.10 eV inside the conduction band).", "Counting from the valence-band top, the study from r²SCAN's energies, in HSE06's gap of 2.4 eV, has (+2/+1) at 0.15 eV; (+1/0) at 0.69 eV. That puts (+2/+1) 2.25 eV and (+1/0) 1.71 eV below HSE06's conduction-band bottom.", "At a charge of +2, it has 3 P at 2.15 to 2.47 Å and 2 Al at 2.46 Å. At a charge of +1, with one unpaired electron and 62% of the atoms' spin on one P and one Pt, it has 3 P at 2.22 to 2.47 Å and 2 Al at 2.43 Å. At a charge of 0, it has 3 P at 2.30 to 2.59 Å and 3 Al at 2.32 to 2.64 Å.", "At a charge of −2 it can rearrange, but the best such structure that was found misses being stable by 0.18 eV where it comes nearest: it has 2 P at 2.31 Å and 2 Al at 2.37 to 2.77 Å, and one Al atom has moved 0.9 Å away from it.", "The defect's own relaxation in DD-RSH-CAM gained 0.02 eV at +4, 0.01 eV at +3, 0.01 eV at +2, 0.01 eV at +1, 0.01 eV at 0, 0.01 eV at −1 and 0.01 eV at −2.", "At a charge of +1 the defect can capture an electron from the conduction-band bottom, which frees 1.84 eV. Its luminescence isn't settled, since in one parabola the forces would account for under half of the relaxation within the cell (as where a bond forms or breaks, or more rarely where one k-point sets the two states' unlike orientations apart in energy). The atoms then move, by 4.8 amu^½ Å in mass-weighted distance. Any error in DD-RSH-CAM's gap passes into these energies. The two charges' structures weren't found in matching places and orientations, and copies that are alike in the crystal can differ in energy in this supercell at its one k-point. So the final state was relaxed again from its copy nearest the initial structure, and ended 0.06 eV higher.", "Where Pt has a partly filled d or f shell, its levels are less sure, since its starting structures and spins come from semilocal functionals, and a hybrid too can misplace such a shell. That near the valence-band top, and at so high a charge, (+2/+1) may not lie in the gap at all, given the error of the correction for the cell's size.", "The search can miss holes that are trapped on separate anions, and the hybrid was given a further start for them only where its notes say so, on one choice of atoms. So a state with several holes may lie lower than any here, by some tenths of an eV or more, which would move or add levels on the valence band's side."]}, "run_times": ["HSE06 single point, with a search for lower states, in our DFT code, 2 runs (48 to 49 atoms): 35 to 66 s each on 8 vCPUs (AMD EPYC).", "HSE06 relaxation, with a search for lower states, in our DFT code, 10 runs (48 to 49 atoms): 46 to 319 s each on 8 vCPUs (AMD EPYC, Intel Xeon).", "HSE06 band edges of the host in our DFT code (8 atoms): 6 s on 16 vCPUs (AMD EPYC).", "HSE06 relaxation of the host's own cell in our DFT code (8 atoms): 13 s on 8 vCPUs (AMD EPYC).", "HSE06 band edges of the host in our DFT code (8 atoms): 20 s on 8 vCPUs (Intel Xeon).", "DD-RSH-CAM single point, with a search for lower states, in our DFT code, 2 runs (48 to 49 atoms): 78 to 91 s each on 8 vCPUs (AMD EPYC).", "DD-RSH-CAM relaxation, with a search for lower states, in our DFT code, 10 runs (48 to 49 atoms): 46 to 773 s each on 8 vCPUs (AMD EPYC, Intel Xeon).", "DD-RSH-CAM band edges of the host in our DFT code (8 atoms): 7 s on 16 vCPUs (AMD EPYC).", "DD-RSH-CAM relaxation of the host's own cell in our DFT code (8 atoms): 36 s on 8 vCPUs (Intel Xeon).", "DD-RSH-CAM band edges of the host in our DFT code (8 atoms): 10 s on 8 vCPUs (AMD EPYC).", "HSE06 single point of a reference in our DFT code (1 atoms): 9 s on 8 vCPUs (AMD EPYC).", "r²SCAN single point, with a search for lower states, in our DFT code, 4 runs (48 to 49 atoms): 36 to 146 s each on 8 vCPUs (AMD EPYC, Intel Xeon).", "r²SCAN single point of a reference in our DFT code (1 atoms): 3 s on 8 vCPUs (AMD EPYC).", "G₀W₀ of the host in our DFT code (8 atoms): 10 s on 16 vCPUs (AMD EPYC).", "G₀W₀ of a doped supercell in our DFT code, 2 runs (49 atoms): 49 to 55 s each on 16 vCPUs (Intel Xeon)."]}